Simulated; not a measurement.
{"formula": "Y3Ga5O12", "space_group": "Ia-3d", "property": "sound speeds, the Debye temperature, and rough estimates of the thermal conductivity", "method": {"name": "Christoffel's equation for sound, starting from the crystal as relaxed in revPBE+D3", "program": "dft", "run_in": "revPBE+D3", "by_quantity": ["Debye temperature, longitudinal speed of sound, transverse speed of sound: revPBE+D3, from the elastic constants"], "in_general": "The elastic constants, from strained cells in the ground state's own method, give the speeds and the Debye temperature. Cahill's model gives the conductivity of a glass, and Slack's formula a rough one for the crystal, with no scattering calculated and the anharmonicity guessed from Poisson's ratio. In our test on 51 measured crystals, with r²SCAN's elastic constants, Slack's was typically off by a factor of 2.6, either way. The ground state's own program gives the stresses. Our own scripts fit the elastic constants to them, and apply the published formulas."}, "values": {"longitudinal_sound_speed_of_a_polycrystal_in_km/s": 6.85, "shear_sound_speed_of_a_polycrystal_in_km/s": 3.78, "Debye_mean_of_the_sound_speeds_in_km/s": 4.21, "highest_sound_speed_in_any_direction_in_km/s": 6.92, "lowest_sound_speed_in_any_direction_in_km/s": 3.64, "acoustic_impedance_of_a_polycrystal_in_MRayl": 39.1, "Debye_temperature_from_the_elastic_constants_in_K": 551, "least_lattice_thermal_conductivity_at_300_K_by_Cahill's_model_in_W/(m_K)": 1.26, "lattice_thermal_conductivity_at_300_K_by_Slack's_formula_in_W/(m_K)": 3.1}, "structure": {"cell": {"a": 12.34}, "sites": [["Y", "24c", 0.125, 0, 0.25], ["Ga", "16a", 0, 0, 0], ["Ga", "24d", 0.375, 0, 0.25], ["O", "96h", 0.0271, 0.0565, 0.6502]], "relaxed_in": "revPBE+D3", "starting_structure": "a measured one from the Crystallography Open Database"}, "notes_on_the_results": {"notes": ["Sound, from the elastic constants by the DFT code's revPBE+D3: in a polycrystal 6.85 km/s lengthwise and 3.78 in shear, from a bulk modulus of 159 GPa, a shear modulus of 81.5 GPa and a density of 5.71 g/cm³. Its acoustic impedance is 39.1 MRayl.", "The three waves' speeds in km/s are 6.75, 3.87 and 3.87 along a. Over all directions they range from 3.64 to 6.92.", "Debye temperature: 551 K, from a mean speed of 4.21 km/s, which is over the single crystal's directions and weights the slowest waves most.", "Cahill's model gives 1.26 W/(m K) at 300 K for the conductivity that its lattice would have as a glass, which is roughly the least that it could have.", "Slack's formula gives 3.1 W/(m K) at 300 K, for 80 atoms in the primitive cell and a Grüneisen parameter of 1.66, which is only guessed from Poisson's ratio, 0.28. No scattering of phonons was calculated."]}, "run_times": {"this_calculation": ["revPBE+D3 relaxation in a fixed cell for the elastic constants, 2 runs (80 atoms, 3×3×3 k-mesh, 6 steps): 88 s to 2.0 min each on 16 vCPUs (AMD EPYC)."]}}